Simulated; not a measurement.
{"formula": "CeYBr5", "space_group": "P2_1/m", "property": "refractive index and optical absorption", "method": {"name": "r²SCAN+rVV10 by independent particles, moved to HSE06's gap, without excitons, local fields, phonons or spin–orbit coupling", "program": "dft", "known_error": "We have no test on magnets, and in our tests on 54 other crystals with direct gaps over 1.2 eV, it missed the refractive index measured below the gap by 3% on average."}, "notes": ["Spin–orbit coupling, which is left out, splits a partly filled f shell, and may change the gap and this spectrum markedly.", "The onsets share the error of HSE06's gap. We have no test on such magnets, and in our tests on 44 magnetic insulators of 3d metals HSE06 missed the measured gap by 0.7 eV on average.", "Coordinates of k are in the reciprocal axes of the conventional cell.", "The remaining notes are on the crystal's structure and ground state.", "r²SCAN leaves the 4f electron of trivalent Ce at the Fermi level, which can make an insulator a metal. A partly filled 4f shell has several states in r²SCAN, and a calculation can end in one that is up to 0.1 eV per atom above the lowest.", "Beside the open 4f shell of trivalent Ce, Eu or Yb, the gap in r²SCAN+rVV10 usually opens at the 4f levels, and was 4 to 8 times too narrow in our tests on five oxides.", "r²SCAN+rVV10 can choose the wrong magnetic order, or give one to a crystal that really has none."], "caution": "Some of these results are doubtful; see the notes after them.", "values": {"refractive_index_at_long_wavelengths": 2.45, "electronic_permittivity": 6.01, "refractive_index_at_589_nm": 2.27, "refractive_index_at_589_nm_by_polarisation": {"at 41° from a": 2.16, "at 34° from c": 2.18, "at 31° from b": 2.5}, "birefringence_at_long_wavelengths": 0.754, "birefringence_at_589_nm": 0.347, "abbe_number": null, "onset_of_direct_absorption_at_1_per_μm_eV": 1.1, "onset_above_band_gap_eV": 0.4, "onset_of_direct_absorption_at_10_per_μm_eV": 1.19, "direct_absorption_at_589_nm_per_μm": 8.2, "efficiency_of_an_ideal_solar_cell_0.5_μm_thick_by_direct_absorption_percent": 16.7}, "structure": {"cell": {"a": 7.733, "b": 4.109, "c": 13.222, "beta": 88.99}, "sites": [["Ce", "2e", 0.0684, 0.25, 0.164], ["Y", "2e", 0.5789, 0.25, 0.655], ["Br", "2e", 0.1624, 0.25, 0.9314], ["Br", "2e", 0.3137, 0.25, 0.4883], ["Br", "2e", 0.6584, 0.25, 0.2809], ["Br", "2e", 0.644, 0.25, 0.8694], ["Br", "2e", 0.9505, 0.25, 0.6676]], "relaxed_in": "r²SCAN+rVV10", "starting_structure": "a calculated one from the Alexandria database"}, "ground_state": {"method": "r²SCAN+rVV10", "program": "dft", "energy_above_hull_meV_per_atom": 0, "magnetic_order": "ferromagnetic", "kind_of_order_is_decided_in_this_method": false}, "notes_on_the_results": {"notes": ["Every transition is moved up by 0.76 eV, which makes the least direct gap 1.10 eV, as in HSE06. The band gap in HSE06 is 0.70 eV, and without a phonon or the flip of a spin nothing is absorbed between the two.", "The transition across r²SCAN+rVV10's least direct gap, at the zone-boundary point k = (0.5, 0, 0.5), is weak: its Kane energy 2|p|²/m is 0.05 eV, as a mean over polarisations. That is summed over the 2 transitions within about 0.03 eV of the lowest. No transition at that point up to 3.0 eV higher has a mean Kane energy of 1 eV. But absorption is strong just above that gap, so the transition across the least direct gap doesn't describe the edge.", "Some polarisation reaches 1 per μm at 1.10 eV, and at 1.21 eV all of them do, a spread of 0.12 eV. The first polarisation lies at 26° from b and the last at 31° from c, 90° apart.", "Up to 8 eV, the mean ε₂, smoothed by 0.1 eV, has peaks of 7.4 at 1.3 eV and 2.6 at 2.7 eV.", "Light of 589 nm lies above the direct gap, so the index there is the real part of a complex one, which we haven't tested and which can change fast with the wavelength. The mean index rises by 0.1669 from 656 to 486 nm, for an Abbe number of 7.6, which doesn't count, since the crystal absorbs at or near those wavelengths.", "Sunlight (AM1.5G) offers 60.8 mA/cm² above the band gap of 0.70 eV, of which a film 500 nm thick on a mirror, with no reflection at its front, absorbs 44.0 by direct transitions. With only the radiative loss of a perfect absorber with that gap, a film's efficiency would be 16.7%. That is as uncertain as the absorption near the edge.", "The shift exceeds the gap that it corrects, so the strength of the absorption near the edge is uncertain. Where that absorption is strong, the index is uncertain too, even at long wavelengths. In a magnet one shift for all transitions is crude, and those within an ion's own shell, which colour many such crystals, are missing. Its magnetic order, with its orbitals, has less symmetry than the given structure, and so adds to any difference between polarisations. Domains, or warmth, would average that part out. r²SCAN+rVV10 misplaces the f levels of Ce, so the transitions from or to them are unreliable.", "The remaining notes are on the crystal's structure and ground state.", "The crystal's strongest bonds, judged by their lengths, formed layers before its relaxation, and now form a three-dimensional network.", "The magnetic order is undecided, since the lowest states are too close to rank with confidence.", "A distortion to a lower symmetry shifts atoms by up to 0.02 Å, which is averaged out in the structure that is given."]}, "run_times": {"this_property": ["HSE06 single point with band energies, 2 runs (14 atoms, 20 k-points, bands at 9 k-points, spin-polarised): 11 to 30 min each on 16 vCPUs.", "PBEsol+U single point, 2 runs (14 atoms, 6 k-points, spin-polarised): 30 s to 3.4 min each on 4 vCPUs (Intel Xeon).", "PBEsol+U search for the lowest filling of the orbitals (14 atoms, 6 k-points, spin-polarised, light settings): 83 s on 4 vCPUs (Intel Xeon).", "r²SCAN+rVV10 single point with independent-particle optics, with its SCF unconverged (14 atoms, 100 k-points, 108 empty bands, spin-polarised): 2.9 min on 16 vCPUs (AMD EPYC).", "r²SCAN+rVV10 single point with independent-particle optics, 2 runs (14 atoms, 100 k-points, spin-polarised): 4.3 min (1 k-point for the optics, 53 empty bands) and 29 min (108 empty bands, k·p interpolation between the k-points) on 16 vCPUs (Intel Xeon).", "Together these used 21 vCPU-hours."]}}